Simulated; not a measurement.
{"subject": "A step of wet etching: the Si–N bond of Si(OH)₂–NH in the ring Si(OH)₂NH(SiH₂NH), attacked in water by OH⁻, with 3 further water molecules", "context": "The cluster is a free molecule that stands for one site of silicon nitride, with no lattice to hold it. The etchant is met in TMAH, KOH and ammonia baths. Clusters and etchants are crossed systematically, so this needn't be a workable etch, and one step's rate isn't a film's etch rate.", "cluster_smiles": "O[Si:1]1(O)N[SiH2][NH:2]1", "etchant_smiles": "[OH-:3]", "numbered_atoms": "1 is the centre, 2 leaves it, and 3 or an atom like it attacks. Protons on N, O, S and halogens are free to move, so the names are of the starting forms.", "total_charge": -1, "method": {"search": "A learned potential (OrbMol-v2), with a correction for the solvent that we fitted to DFT, searched at random for the complexes, intermediates and saddles, with protons passing directly or by way of the other molecules. It kept only paths on which the named etchant breaks the named bond, though a water may bind the centre too, and which leave the cluster's other bonds whole. So an attack by another of the molecules, on another bond or on a capping group may be faster. Most of that search ran on a quicker network that we taught to copy the potential, which then refined the lowest. All structures are closed shells, so no path by way of radicals, or of the solid's own electrons and holes, was searched.", "structures_and_vibrations": "B3LYP-D4 in PySCF, in a C-PCM continuum of water with SMD's radii (but at least 2 Å for metals), then converged the lowest candidates, followed each saddle downhill to both its ends by relaxations in short steps, and gave the vibrations, by differences of its forces. Its basis is def2-SVP on H to F, and def2-TZVP on heavier atoms without the main groups' f functions, with diffuse functions on N, chalcogens and halogens. Every structure, vibration and energy here is from DFT or beyond. ", "energies": "Final energies are single points by PySCF, in the def2-TZVPD basis with density fitting, in SMD's continuum of water at 25 °C, with SMD18's radii for Br and I and at least 2 Å for each metal. Elements past Kr have def2's scalar-relativistic core potentials, and there is no other relativity, no spin–orbit coupling and no counterpoise correction. The second continuum is C-PCM, with 1.2 times the van der Waals radii (1.32 Å for H, and at least 2.4 Å for metals) and no surface tensions. The values in a vacuum are on the same structures. There most ions with two or more negative charges don't bind their last electrons, which only the basis holds in. CCSD(T) is a composite estimate of its basis limit in a vacuum, with ωB97M-V's solvation energy added: Hartree–Fock in quadruple zeta, MP2's correlation extrapolated from triple and quadruple zeta (both by PySCF), and Psi4's DLPNO-CCSD(T) less its local MP2 in triple zeta, with its normal cut-offs, but for a tight one on pairs and looser ones on triples. The bases are jun-cc-pV(n+d)Z for H, B to F and Al to Cl, cc-pwCVnZ for the d block, and aug-cc-pwCVnZ less its highest diffuse shell for the heavier p block, with core potentials from Cu on. The d block's outer cores and the heavier p block's d shells are correlated, and other cores are frozen. On 14 small reactions of ours, the local approximation was 0.014 eV (0.6% of their mean size) from canonical CCSD(T) on average, and at most 0.04 eV (3%), and bound every complex a little too weakly.", "charges_and_bond_orders": "Charges, Wiberg's bond orders (both in intrinsic atomic orbitals) and frontier levels are ωB97M-V's in SMD. Atoms are numbered by their lines in that point's own structure, and angles are in degrees.", "free_energies": "A free energy adds to each method's energy the zero-point and thermal terms of a rigid rotor and harmonic oscillator, with Grimme's free-rotor entropy for soft modes, at 1 mol/L. Each state is the lowest arrangement that was found for it, with no symmetry number or entropy of conformers, so values are for one bond. Changes of conformer and of hydrogen bonds, the moves of protons away from an intermediate's centre or within the reactants' and products' complexes, and a metal's uptake of water are all taken to be fast.", "barriers_and_rates": "The barrier is the largest rise in free energy along the path, from the separate reactants, their complex, or any intermediate that is reached before that rise's top. B3LYP-D4, with estimated thermal terms, judges which minima off the path are so reached. But where such a minimum seemed deep enough to raise the barrier, and its way in lay within about 30 kJ/mol of that top, ωB97M-V at 25 °C settles it for all methods. Every method's barrier is along the path that is lowest by ωB97M-V, which needn't be its own lowest. Rates are Eyring's, with no tunnelling or recrossing. The continuum is that of pure water at 25 °C at every temperature, which is a rough stand-in for a hot or concentrated bath, and its own entropy is counted in the energy. Bringing molecules together costs a gas's entropy here, so a barrier from the separate reactants probably grows too fast with temperature, by roughly 15 kJ/mol in 100 K, and these rates give no reliable activation energy."}, "known_errors": "These calculations missed their check against measurements, in every method. On 31 measured rates of molecules in water, ωB97M-V's barriers are 13 kJ/mol (17%) off on average, which is over a hundredfold in rate. It orders 49 of 53 clearly different pairs of molecules' rates rightly, but its differences are about as far off as the measured ones are large. Against 19 etch rates of Si, Ge and their compounds, each taken as one site's barrier, it's 27 kJ/mol (30%) off, and orders only 16 of 21 clear pairs rightly, so it doesn't predict selectivities. Its 22 activation energies are 30 kJ/mol (51%) too low on average. No molecule tested an oxidation, fluoride's attack on Si, or any bond of Si or Ge but Si–O, and nothing tested HfO₂, ZrO₂, a low-k film or any III–V compound but AlN. For Si–N bonds, ωB97M-V's barriers are 38 kJ/mol (40%) too low on average against six etch rates of silicon nitride, and they wrongly make it faster than silica in dilute HF. Water's own path also runs in such a bath, so a barrier above water's doesn't mean that this etchant slows the step. In our own tests, three new searches in place of the one, with an earlier and less thorough way of following them up, moved 102 barriers by 4 kJ/mol (6%) on average, 13 of them by over 10, and by at most 26. Converging and vibrating the structures again in a triple-zeta basis on every atom moved 21 smaller cases' barriers by 1.2 kJ/mol (1.4%) on average, and by at most 4. The forces leave out the grid's response. Adding it, on a finer grid, moved 34 structures' free energies by 0.3 kJ/mol on average (0.4% of a typical barrier), and by at most 3.", "separate_reactants": {"about": "The zero of every level is the cluster alone at 1 mol/L, and the etchant together with its waters at 1 mol/L, each in the continuum.", "cluster": {"centre": "Si2", "centre's_charge": 1.85, "centre's_neighbours": [{"atoms": "Si2–N6", "group": "NH(Si), which leaves", "length_ang": 1.721, "bond_order": 0.76, "charge": -1.22, "hydrogen_bonds_accepted": 0}, {"atoms": "Si2–O1", "group": "OH", "length_ang": 1.648, "bond_order": 0.75, "charge": -0.91, "hydrogen_bonds_accepted": 0, "angle_from_the_leaving_atom": 118}, {"atoms": "Si2–O3", "group": "OH", "length_ang": 1.643, "bond_order": 0.74, "charge": -0.91, "hydrogen_bonds_accepted": 0, "angle_from_the_leaving_atom": 116}, {"atoms": "Si2–N4", "group": "NH(Si)", "length_ang": 1.721, "bond_order": 0.76, "charge": -1.22, "hydrogen_bonds_accepted": 0, "angle_from_the_leaving_atom": 87}], "highest_filled_eV": -9.47, "lowest_empty_eV": 0.743}, "etchant_with_its_waters": {"molecules": "OH⁻ + 3 H₂O", "highest_filled_eV": -9.85}}, "mechanism": "associative: the centre takes a new group, and the bond breaks afterwards", "lowest_path_found": [{"point": "the reactants' complex", "molecules": "Si₂H₅N₂O₂⁻ + 4 H₂O", "free_energy_at_25_C_kJ_per_mol": {"ωB97M-V": -0.7, "PBE0-D3(BJ)": -4.4, "r²SCAN-D4": -6.7, "LC-ωPBE-D3(BJ)": 3.6, "CCSD(T)": -2.3, "ωB97M-V in C-PCM": -2.4}, "energy_without_thermal_terms_by_ωB97M-V_kJ_per_mol": -78.8, "centre": "Si2", "centre's_charge": 1.79, "centre's_neighbours": [{"atoms": "Si2–N6", "group": "NH(Si), which leaves", "length_ang": 1.774, "bond_order": 0.66, "charge": -1.21, "hydrogen_bonds_accepted": 1}, {"atoms": "Si2–O1", "group": "OH", "length_ang": 1.669, "bond_order": 0.7, "charge": -0.92, "hydrogen_bonds_accepted": 0, "angle_from_the_leaving_atom": 111}, {"atoms": "Si2–O3", "group": "O", "length_ang": 1.584, "bond_order": 0.98, "charge": -1.07, "hydrogen_bonds_accepted": 2, "angle_from_the_leaving_atom": 120}, {"atoms": "Si2–N4", "group": "NH(Si)", "length_ang": 1.746, "bond_order": 0.72, "charge": -1.21, "hydrogen_bonds_accepted": 0, "angle_from_the_leaving_atom": 86}]}, {"point": "saddle 1", "what": "Between the two ends of its descents, Si2–O7 forms.", "unstable_mode_per_cm": "134i", "that_mode_mostly_changes": ["Si2–O7"], "free_energy_at_25_C_kJ_per_mol": {"ωB97M-V": 41.2, "PBE0-D3(BJ)": 42.4, "r²SCAN-D4": 34.4, "LC-ωPBE-D3(BJ)": 47.3, "CCSD(T)": 45.4, "ωB97M-V in C-PCM": 38.8}, "energy_without_thermal_terms_by_ωB97M-V_kJ_per_mol": -33.4, "centre": "Si2", "centre's_charge": 1.8, "centre's_neighbours": [{"atoms": "Si2–N6", "group": "NH(Si), which leaves", "length_ang": 1.753, "bond_order": 0.71, "charge": -1.19, "hydrogen_bonds_accepted": 1}, {"atoms": "Si2–O1", "group": "OH", "length_ang": 1.646, "bond_order": 0.76, "charge": -0.93, "hydrogen_bonds_accepted": 0, "angle_from_the_leaving_atom": 119}, {"atoms": "Si2–O3", "group": "OH", "length_ang": 1.656, "bond_order": 0.73, "charge": -0.91, "hydrogen_bonds_accepted": 0, "angle_from_the_leaving_atom": 120}, {"atoms": "Si2–N4", "group": "NH(Si)", "length_ang": 1.75, "bond_order": 0.72, "charge": -1.21, "hydrogen_bonds_accepted": 0, "angle_from_the_leaving_atom": 85}, {"atoms": "Si2–O7", "group": "OH", "length_ang": 2.585, "bond_order": 0.15, "charge": -0.93, "hydrogen_bonds_accepted": 2, "angle_from_the_leaving_atom": 82}]}, {"point": "intermediate 1", "what": "an adduct", "molecules": "Si₂H₇N₂O₃⁻ + 3 H₂O", "free_energy_at_25_C_kJ_per_mol": {"ωB97M-V": -4.3, "PBE0-D3(BJ)": -1.7, "r²SCAN-D4": -8.3, "LC-ωPBE-D3(BJ)": 1.7, "CCSD(T)": -5.9, "ωB97M-V in C-PCM": -5.9}, "energy_without_thermal_terms_by_ωB97M-V_kJ_per_mol": -85.4, "centre": "Si2", "centre's_charge": 1.77, "centre's_neighbours": [{"atoms": "Si2–N6", "group": "NH(Si), which leaves", "length_ang": 1.956, "bond_order": 0.51, "charge": -1.18, "hydrogen_bonds_accepted": 1}, {"atoms": "Si2–O1", "group": "OH", "length_ang": 1.701, "bond_order": 0.67, "charge": -0.93, "hydrogen_bonds_accepted": 0, "angle_from_the_leaving_atom": 94}, {"atoms": "Si2–O3", "group": "OH", "length_ang": 1.704, "bond_order": 0.65, "charge": -0.9, "hydrogen_bonds_accepted": 1, "angle_from_the_leaving_atom": 94}, {"atoms": "Si2–N4", "group": "NH(Si)", "length_ang": 1.761, "bond_order": 0.72, "charge": -1.2, "hydrogen_bonds_accepted": 0, "angle_from_the_leaving_atom": 80}, {"atoms": "Si2–O10", "group": "OH", "length_ang": 1.765, "bond_order": 0.55, "charge": -0.9, "hydrogen_bonds_accepted": 1, "angle_from_the_leaving_atom": 171}]}, {"point": "saddle 2", "what": "Between the two ends of its descents, Si2–N6 breaks, H11 moves from O1 to O8 and H19 moves from O8 to N6.", "unstable_mode_per_cm": "872i", "that_mode_mostly_changes": ["N6–H19", "O8–H19"], "free_energy_at_25_C_kJ_per_mol": {"ωB97M-V": -4.8, "PBE0-D3(BJ)": -6.8, "r²SCAN-D4": -15.1, "LC-ωPBE-D3(BJ)": -1.1, "CCSD(T)": -3.9, "ωB97M-V in C-PCM": -8.3}, "energy_without_thermal_terms_by_ωB97M-V_kJ_per_mol": -74.5, "note": "By ωB97M-V, with the thermal terms, it lies under a neighbouring minimum, and so is no barrier from that side.", "centre": "Si2", "centre's_charge": 1.79, "centre's_neighbours": [{"atoms": "Si2–N6", "group": "NH(Si), which leaves", "length_ang": 2.019, "bond_order": 0.43, "charge": -1.11, "hydrogen_bonds_accepted": 1}, {"atoms": "Si2–O1", "group": "OH", "length_ang": 1.685, "bond_order": 0.7, "charge": -0.95, "hydrogen_bonds_accepted": 0, "angle_from_the_leaving_atom": 92}, {"atoms": "Si2–O3", "group": "OH", "length_ang": 1.744, "bond_order": 0.6, "charge": -0.96, "hydrogen_bonds_accepted": 0, "angle_from_the_leaving_atom": 172}, {"atoms": "Si2–N4", "group": "NH(Si)", "length_ang": 1.757, "bond_order": 0.72, "charge": -1.2, "hydrogen_bonds_accepted": 0, "angle_from_the_leaving_atom": 79}, {"atoms": "Si2–O9", "group": "OH", "length_ang": 1.708, "bond_order": 0.64, "charge": -0.9, "hydrogen_bonds_accepted": 1, "angle_from_the_leaving_atom": 87}], "other_changing_bonds": [{"atoms": "N6–H19", "length_ang": 1.346, "bond_order": 0.38}, {"atoms": "O8–H19", "length_ang": 1.168, "bond_order": 0.48}]}, {"point": "the products' complex", "molecules": "Si₂H₇N₂O₃⁻ + 3 H₂O", "free_energy_at_25_C_kJ_per_mol": {"ωB97M-V": -107.5, "PBE0-D3(BJ)": -104.8, "r²SCAN-D4": -115.0, "LC-ωPBE-D3(BJ)": -100.9, "CCSD(T)": -107.7, "ωB97M-V in C-PCM": -107.0}, "energy_without_thermal_terms_by_ωB97M-V_kJ_per_mol": -182.7, "centre": "Si2", "centre's_charge": 1.84, "centre's_neighbours": [{"atoms": "Si2–N6", "group": "NH₂(Si), which leaves", "length_ang": 3.918, "bond_order": 0, "charge": -1.02, "hydrogen_bonds_accepted": 1}, {"atoms": "Si2–O1", "group": "OH", "length_ang": 1.66, "bond_order": 0.7, "charge": -0.95, "hydrogen_bonds_accepted": 0}, {"atoms": "Si2–O3", "group": "OH", "length_ang": 1.67, "bond_order": 0.69, "charge": -0.93, "hydrogen_bonds_accepted": 0}, {"atoms": "Si2–N4", "group": "NH(Si)", "length_ang": 1.739, "bond_order": 0.7, "charge": -1.21, "hydrogen_bonds_accepted": 0}, {"atoms": "Si2–O7", "group": "O", "length_ang": 1.589, "bond_order": 0.95, "charge": -1.09, "hydrogen_bonds_accepted": 2}], "imaginary_modes_counted_as_real_per_cm": ["42i"]}], "barrier": {"at_25_C_kJ_per_mol": {"ωB97M-V": 41.9, "PBE0-D3(BJ)": 46.8, "r²SCAN-D4": 41.2, "LC-ωPBE-D3(BJ)": 47.3, "CCSD(T)": 47.7, "ωB97M-V in C-PCM": 41.2}, "range_over_the_methods_kJ_per_mol": 6.5, "that_range_as_percent_of_ωB97M-V's_barrier": 16, "by_ωB97M-V_it_runs": "from the reactants' complex to saddle 1", "its_parts_by_ωB97M-V_kJ_per_mol": {"energy_in_a_vacuum": 29.4, "the_continuum": 15.9, "zero_point_energy": -6.1, "thermal_enthalpy": -2.1, "minus_T_times_entropy": 4.7}, "the_same_rise_by_the_structures'_B3LYP-D4_kJ_per_mol": 52.9}, "rates": [{"celsius": 25, "barrier_by_ωB97M-V_kJ_per_mol": 41.9, "log10_of_the_rate_per_second_with_1_mol_per_L_of_etchant": {"ωB97M-V": 5.5, "PBE0-D3(BJ)": 4.6, "r²SCAN-D4": 5.6, "LC-ωPBE-D3(BJ)": 4.5, "CCSD(T)": 4.4, "ωB97M-V in C-PCM": 5.6}, "log10_of_the_dilute_rate_constant_from_the_separate_reactants_by_ωB97M-V_L_per_mol_s": 5.6}, {"celsius": 80, "barrier_by_ωB97M-V_kJ_per_mol": 52.8, "log10_of_the_rate_per_second_with_1_mol_per_L_of_etchant": {"ωB97M-V": 5.1, "PBE0-D3(BJ)": 4.9, "r²SCAN-D4": 6.1, "LC-ωPBE-D3(BJ)": 4.2, "CCSD(T)": 4.4, "ωB97M-V in C-PCM": 5.4}}], "another_path": {"mechanism": "direct: no adduct of the new group was found to lie on the path", "points": ["the reactants' complex", {"point": "saddle 3", "what": "Between the two ends of its descents, Si2–O7 forms and Si2–N6 breaks.", "unstable_mode_per_cm": "151i", "that_mode_mostly_changes": ["Si2–O7", "Si2–N6"], "free_energy_at_25_C_kJ_per_mol": {"ωB97M-V": 46.8, "PBE0-D3(BJ)": 48.9, "r²SCAN-D4": 37.8, "LC-ωPBE-D3(BJ)": 53.6, "CCSD(T)": 53.5, "ωB97M-V in C-PCM": 54.3}, "energy_without_thermal_terms_by_ωB97M-V_kJ_per_mol": -31.8, "centre": "Si2", "centre's_charge": 1.74, "centre's_neighbours": [{"atoms": "Si2–N6", "group": "NH₂(Si), which leaves", "length_ang": 2.18, "bond_order": 0.29, "charge": -0.97, "hydrogen_bonds_accepted": 0}, {"atoms": "Si2–O1", "group": "O", "length_ang": 1.602, "bond_order": 0.91, "charge": -1.09, "hydrogen_bonds_accepted": 2, "angle_from_the_leaving_atom": 96}, {"atoms": "Si2–O3", "group": "O", "length_ang": 1.591, "bond_order": 0.99, "charge": -1.15, "hydrogen_bonds_accepted": 1, "angle_from_the_leaving_atom": 96}, {"atoms": "Si2–N4", "group": "NH(Si)", "length_ang": 1.76, "bond_order": 0.68, "charge": -1.21, "hydrogen_bonds_accepted": 0, "angle_from_the_leaving_atom": 77}, {"atoms": "Si2–O7", "group": "OH₂", "length_ang": 2.17, "bond_order": 0.26, "charge": -0.74, "hydrogen_bonds_accepted": 0, "angle_from_the_leaving_atom": 163}]}, "the products' complex"], "barrier_at_25_C_kJ_per_mol": {"ωB97M-V": 47.5, "PBE0-D3(BJ)": 53.3, "r²SCAN-D4": 44.5, "LC-ωPBE-D3(BJ)": 53.6, "CCSD(T)": 55.8, "ωB97M-V in C-PCM": 56.7}}, "net_reaction": {"about": "That bond's reaction with the neutral reagent, between separate molecules in the continuum with no explicit water, each at 1 mol/L but for water, which is pure. Against eight measured equilibria, ωB97M-V's net reactions are 28 kJ/mol (109%) too favourable for the four in which HF replaces a borate's OH, and 6 (47%) off on average for the rest.", "smiles": "O + O[Si]1(O)N[SiH2]N1 >> N[SiH2]N[Si](O)(O)O", "free_energy_at_25_C_kJ_per_mol": {"ωB97M-V": -90.6, "PBE0-D3(BJ)": -90.3, "r²SCAN-D4": -98.2, "LC-ωPBE-D3(BJ)": -87.8, "CCSD(T)": -89.7, "ωB97M-V in C-PCM": -92.8}, "energy_without_thermal_terms_by_ωB97M-V_kJ_per_mol": -129.6}, "other_saddles_or_held_points": {"about": "These are the structures' own B3LYP-D4 energies, with no thermal terms, above the reactants' complex. None is on the paths above.", "list": [{"between": ["the reactants' complex", "an adduct"], "is_a_saddle": true, "energy_kJ_per_mol": 63.4, "changing_bonds_ang": ["Si–O 2.29"]}, {"between": ["intermediate 1", "an adduct"], "is_a_saddle": true, "energy_kJ_per_mol": 70.1, "changing_bonds_ang": ["O–H 1.53", "O–H 1.23", "O–H 1.03", "O–H 1.20"]}]}, "starts_in_the_search": 8540, "series": ["Si(OH)₂ in a ring of NH and SiH₂, in which what changes is the ring's size", "Si(OH)₂–NH in the ring Si(OH)₂NH(SiH₂NH) with each etchant"], "structures_ang": {"the separate cluster": ["O -1.851 0.786 0.916", "Si -0.791 0.065 -0.119", "O -1.763 -0.429 -1.348", "N 0.613 0.949 -0.576", "Si 1.703 -0.252 0.051", "N 0.274 -1.128 0.515", "H -1.491 1.160 1.735", "H -2.710 -0.231 -1.303", "H 0.756 1.840 -1.038", "H 2.563 -0.924 -0.955", "H 2.570 0.195 1.168", "H 0.127 -2.030 0.954"], "the reactants' complex": ["O -1.760 -1.993 0.946", "Si -0.904 -1.077 -0.156", "O -1.527 0.379 -0.127", "N -0.673 -1.864 -1.697", "Si 1.012 -2.145 -1.437", "N 0.843 -1.285 0.075", "O -1.570 1.684 2.146", "O 1.963 1.329 -0.197", "O 1.181 2.146 2.379", "O -0.336 2.309 -1.428", "H -1.486 -2.919 1.029", "H -1.908 1.079 2.823", "H -1.246 -1.886 -2.534", "H 1.919 -1.509 -2.427", "H 1.436 -3.562 -1.289", "H 1.286 -1.551 0.953", "H -1.585 1.151 1.287", "H 1.629 0.399 -0.113", "H 1.248 1.771 -0.712", "H 1.502 1.882 1.487", "H 0.210 1.987 2.340", "H -0.829 1.550 -0.973", "H -0.403 2.125 -2.376"], "saddle 1": ["O -2.235 0.503 0.404", "Si -0.669 0.935 0.136", "O 0.248 0.871 1.513", "N -0.670 2.610 -0.372", "Si -0.060 2.270 -1.945", "N 0.059 0.606 -1.425", "O -0.249 -1.593 0.477", "O 2.848 -0.023 -0.861", "O 2.245 -2.038 0.981", "O -2.373 -1.862 1.827", "H -2.400 -0.331 0.904", "H 0.395 -0.042 1.806", "H -0.813 3.473 0.140", "H -0.982 2.496 -3.090", "H 1.236 2.910 -2.293", "H -0.069 -0.235 -1.979", "H -0.386 -1.979 -0.399", "H 2.739 -0.729 -0.183", "H 1.920 0.235 -1.068", "H 2.393 -1.762 1.897", "H 1.243 -1.889 0.813", "H -2.934 -2.545 1.431", "H -1.486 -1.881 1.290"], "intermediate 1": ["O 0.510 2.611 -0.122", "Si 0.083 0.969 -0.013", "O 0.572 0.066 -1.374", "N -0.677 0.192 1.371", "Si 0.717 -0.106 2.323", "N 1.674 0.499 1.024", "O -3.323 -0.632 -0.789", "O 3.032 -1.249 -0.497", "O -1.145 -2.053 -1.914", "O -1.488 1.307 -0.741", "H 1.389 2.808 0.228", "H 1.441 -0.363 -1.267", "H -1.662 -0.024 1.487", "H 0.935 -1.538 2.684", "H 0.819 0.653 3.605", "H 2.405 1.188 1.208", "H -4.008 -0.369 -1.421", "H 2.565 -0.650 0.183", "H 2.765 -2.151 -0.262", "H -0.511 -1.314 -1.755", "H -1.990 -1.693 -1.571", "H -2.676 0.131 -0.772", "H -1.429 1.716 -1.615"], "saddle 2": ["O -1.399 1.312 -0.099", "Si -1.318 -0.112 0.799", "O -3.028 -0.116 1.140", "N -0.878 -0.130 2.500", "Si 0.826 -0.245 2.390", "N 0.695 -0.178 0.659", "O -0.010 -1.704 -2.582", "O 1.269 1.813 -0.745", "O -1.353 -1.532 -0.148", "O 1.678 0.508 -3.014", "H -0.534 1.653 -0.406", "H -3.572 0.161 0.391", "H -1.518 -0.031 3.282", "H 1.577 0.887 3.000", "H 1.443 -1.498 2.909", "H 1.062 -0.981 0.144", "H 0.572 -0.918 -2.686", "H -0.456 -1.595 -1.712", "H 1.107 0.903 -0.030", "H -2.251 -1.880 -0.254", "H 1.877 2.430 -0.313", "H 1.612 1.049 -2.174", "H 2.598 0.205 -3.047"], "the products' complex": ["O -2.122 -0.338 0.000", "Si -1.146 0.974 -0.282", "O -2.112 2.059 -1.106", "N 0.104 0.405 -1.350", "Si 0.412 -1.148 -2.009", "N 0.983 -2.274 -0.799", "O -0.592 1.687 1.026", "O -0.668 -2.138 1.502", "O 0.314 0.070 2.875", "O 1.612 3.113 0.805", "H 0.754 2.588 0.877", "H -2.396 1.785 -1.990", "H 0.814 1.103 -1.578", "H -0.807 -1.788 -2.559", "H 1.399 -0.948 -3.105", "H 1.904 -2.072 -0.404", "H 1.335 4.040 0.780", "H -0.250 -1.441 2.062", "H -0.052 -2.243 0.729", "H 0.970 -3.258 -1.078", "H -0.012 0.719 2.167", "H 1.280 0.141 2.859", "H -1.724 -1.035 0.578"], "saddle 3": ["O 1.188 -0.485 0.477", "Si -0.132 -0.203 -0.386", "O -0.819 -1.312 -1.297", "N -0.828 1.412 -0.313", "Si -0.087 2.263 -1.585", "N 0.890 0.842 -2.005", "O -1.411 -0.678 1.301", "O -2.721 -2.571 -0.167", "O 0.747 -1.372 2.844", "O 2.904 1.468 0.738", "H 1.899 0.912 -1.858", "H -1.952 -2.132 -0.699", "H -1.536 1.706 0.351", "H -0.955 2.663 -2.719", "H 0.763 3.418 -1.209", "H 0.730 0.415 -2.919", "H -0.829 -1.031 2.016", "H -1.988 -1.427 1.014", "H -2.436 -3.480 0.006", "H 1.024 -1.058 1.909", "H 0.937 -2.321 2.866", "H 2.222 0.726 0.642", "H 2.388 2.246 0.993"]}, "run_times": ["search by a learned potential (OrbMol-v2) plus a model of solvation, 4 runs (11 to 23 atoms): 87 to 897 s each on 16 vCPUs (AMD EPYC, Intel Xeon).", "convergence of saddles, with the descents to their ends, by B3LYP-D4 in C-PCM water, in PySCF, 5 runs (23 atoms): 341 to 665 s each on 8 vCPUs (AMD EPYC, Intel Xeon).", "relaxation of the lowest candidates by B3LYP-D4 in C-PCM water, in PySCF, 3 runs (23 atoms): 228 to 342 s each on 8 vCPUs (AMD EPYC, Intel Xeon).", "vibrations by B3LYP-D4 in C-PCM water, in PySCF, 7 runs (15 to 23 atoms): 235 to 625 s each on 16 vCPUs (AMD EPYC, Intel Xeon).", "def2-TZVPD single points in PySCF, in four functionals in SMD water, and in ωB97M-V also in C-PCM and a vacuum, 12 runs (3 to 23 atoms): 18 to 633 s each on 4 vCPUs (AMD EPYC, Intel Xeon).", "relaxation of the lowest candidates by B3LYP-D4 in C-PCM water, in PySCF, 4 runs (3 to 15 atoms): 17 to 323 s each on 4 vCPUs (AMD EPYC, Intel Xeon).", "vibrations by B3LYP-D4 in C-PCM water, in PySCF, 3 runs (3 to 12 atoms): 7 to 248 s each on 4 vCPUs (AMD EPYC).", "search by a learned potential (OrbMol-v2) plus a model of solvation (3 atoms): 10 s on 4 vCPUs (AMD EPYC)."]}